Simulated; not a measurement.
{"formula": "NbCoAuZn", "space_group": "P4mm", "property": "plasma frequency and Fermi velocity", "method": {"name": "r²SCAN", "program": "The DFT code and BoltzTraP2 26.3.1", "known_error": "In our tests on 28 metals, its plasma frequencies missed the measured ones by 13% in the median and were mostly too high, most of all in the magnets Fe and FeSn, at 1.7 and 2.6 times the measured."}, "notes": ["BoltzTraP2 interpolated the bands from 161 irreducible k-points. The sums over the Fermi surface are at 300 K, without spin–orbit coupling. The plasma frequency is Drude's, unscreened. All electrons are taken to have one mean free path λ, which isn't calculated. Correlations that make electrons heavier are left out.", "These are the figures of the magnetic order that is given, and can change much with that order.", "The remaining notes are on the crystal's structure and ground state.", "r²SCAN puts the magnetic metals Cr, Fe and Co too low in energy beside many of their compounds, so one that has been made can seem unstable, most of all where that element is among its competing phases.", "r²SCAN can give a metal moments that are too large, or that the real one lacks, and can choose the wrong order."], "structure": {"cell": {"a": 2.886, "c": 7.124}, "sites": [["Nb", "1a", 0, 0, 0], ["Co", "1b", 0.5, 0.5, 0.2345], ["Au", "1b", 0.5, 0.5, 0.6984], ["Zn", "1a", 0, 0, 0.4369]], "relaxed_in": "r²SCAN", "starting_structure": "a calculated one from the Alexandria database"}, "values": {"plasma_frequency_eV": 4.97, "rms_fermi_velocity_1e5_m_per_s": 5.94, "resistivity_times_mean_free_path_1e-16_ohm_m2": 12.7, "lowest_plasma_frequency_eV": 3.63, "highest_plasma_frequency_eV": 5.52, "resistivity_times_mean_free_path_along_best_axis_1e-16_ohm_m2": 10.1, "resistivity_times_mean_free_path_along_worst_axis_1e-16_ohm_m2": 27.3}, "ground_state": {"method": "r²SCAN", "program": "dft", "energy_above_hull_meV_per_atom": 38, "magnetic_order": "antiferromagnetic"}, "notes_on_the_results": {"notes": ["The plasma frequency is 5.52 eV in the ab plane and 3.63 along c, with a root mean square of 4.97. On their own k-mesh, these sums have 0.40 states per eV and atom at the Fermi level.", "The resistivity times λ is 10.1 × 10⁻¹⁶ Ω m² in the ab plane and 27.3 along c, with a harmonic mean of 12.7."]}, "run_times": {"this_property": ["r²SCAN single point with band energies, 3 runs (8 atoms, 2,048 k-points, spin-polarised): from 28 s (bands at 87 k-points) to 74 s (bands at 320 k-points) on 16 vCPUs, summing to 2.4 min.", "BoltzTraP2, band interpolation and Boltzmann transport, 2 runs (8 atoms, 12 bands): 10 s (87 irreducible k-points) and 11 s (161 irreducible k-points) on 4 vCPUs (AMD EPYC).", "Together these used 40 vCPU-minutes."]}}